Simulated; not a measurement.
{"formula": "MgMnSnO4", "space_group": "Imma", "property": "phonon spectrum", "method": {"name": "harmonic phonons by finite displacements in r²SCAN+U", "program": "The DFT code for the forces and phonopy 4.13 for the interpolation, with our own scripts for the force constants and sums", "known_error": "In our tests of r²SCAN on magnetic insulators, mostly with a U, the highest optical frequency at Γ, without any longitudinal shift, was typically 1% from the measured one and at worst 35% (17 crystals), and the entropy, which lacks the spins' part, up to 22% too low (4)."}, "notes": ["The force constants are from frozen waves at 5 distinct wavevectors, on a superlattice that is at least 12 Å across.", "The LO–TO splitting is from Born charges and ε∞ found by perturbation theory with PBEsol+U, on the crystal as relaxed in PBEsol+U, with a U of 3.9 eV on Mn, so the longitudinal modes and the highest frequency are less sure than the rest.", "The optical frequencies at Γ are without the shift of the longitudinal modes.", "The sums over the modes are given whether or not the crystal survives to each temperature, and leave out anharmonicity, thermal expansion and the spins' part.", "An instability between the calculated wavevectors could be missed, as could a weak one to a uniform strain.", "The Debye temperature is that of a Debye spectrum with the same mean frequency, and can lie far from the usual one, which rests on the sound waves.", "The dispersion's lines are in the reciprocal axes of the conventional cell, and run from Γ up to the wave that doubles the primitive cell. A point with * is interpolated, which is least sure for the lowest branches, and can make a real mode imaginary. At ζ = 0 the longitudinal modes have their shift for that direction.", "Wavevectors q are in the reciprocal axes of the conventional cell.", "The values leave out spin–orbit coupling.", "The remaining notes are on the crystal's structure and ground state.", "In our tests on oxides of divalent Mn or Ni, the gap in r²SCAN with a U was mostly too narrow, by up to 1.8 eV.", "r²SCAN+U can choose the wrong magnetic order, or give one to a crystal that really has none."], "values": {"has_imaginary_modes": false, "highest_frequency_cm-1": 673, "optical_frequencies_at_gamma_cm-1": [94, 108, 110, 174, 185, 195, 195, 207, 252, 254, 260, 269, 307, 315, 327, 330, 334, 355, 360, 364, 367, 370, 372, 373, 406, 443, 445, 473, 474, 488, 492, 494, 495, 532, 545, 572, 598, 603, 625], "highest_longitudinal_frequency_at_gamma_cm-1": 673, "frequencies_at_zone_boundary_cm-1": {"q = (1/2, 0, 1/2)": [77, 80, 104, 121, 143, 144, 154, 161, 190, 206, 241, 243, 260, 277, 299, 301, 304, 313, 328, 328, 335, 353, 360, 381, 391, 392, 406, 437, 455, 460, 476, 488, 497, 498, 510, 518, 546, 562, 575, 587, 640, 641], "q = (0, 1/2, 1/2)": [80, 91, 94, 109, 116, 150, 168, 187, 202, 211, 219, 255, 256, 283, 286, 289, 295, 313, 316, 326, 334, 336, 349, 388, 409, 415, 416, 439, 453, 469, 469, 471, 482, 482, 515, 528, 540, 553, 606, 608, 621, 648], "q = (0, 0, 1)": [82, 105, 113, 145, 145, 163, 174, 174, 179, 212, 241, 250, 254, 260, 274, 283, 288, 302, 312, 315, 354, 363, 374, 375, 388, 397, 424, 442, 467, 473, 474, 474, 491, 494, 511, 529, 573, 582, 582, 585, 601, 653], "q = (1/2, 1/2, 0)": [102, 102, 119, 119, 146, 146, 180, 180, 196, 196, 239, 239, 260, 260, 288, 288, 315, 315, 328, 328, 345, 345, 362, 362, 398, 398, 433, 433, 453, 453, 481, 481, 510, 510, 525, 525, 551, 551, 597, 597, 621, 621]}, "dispersion_cm-1": {"(ζ, 0, 0)": {"ζ = 0": [0, 0, 0, 94, 108, 110, 173, 185, 195, 195, 210, 252, 254, 260, 269, 315, 327, 328, 330, 355, 360, 364, 367, 370, 372, 373, 401, 406, 443, 445, 473, 474, 488, 495, 495, 532, 545, 572, 598, 603, 610, 625], "ζ = 1/2*": [76, 99, 123, 127, 128, 143, 147, 155, 182, 213, 235, 238, 268, 287, 292, 295, 304, 308, 325, 341, 346, 346, 376, 381, 382, 394, 396, 439, 441, 462, 473, 493, 493, 504, 513, 516, 548, 572, 588, 602, 605, 639], "ζ = 1": [82, 105, 113, 145, 145, 163, 174, 174, 179, 212, 241, 250, 254, 260, 274, 283, 288, 302, 312, 315, 354, 363, 374, 375, 388, 397, 424, 442, 467, 473, 474, 474, 491, 494, 511, 529, 573, 582, 582, 585, 601, 653]}, "(0, ζ, 0)": {"ζ = 0": [0, 0, 0, 94, 108, 110, 173, 185, 195, 195, 207, 252, 254, 260, 269, 307, 315, 327, 334, 348, 355, 361, 364, 367, 370, 372, 373, 443, 445, 473, 474, 488, 492, 495, 495, 532, 545, 552, 598, 603, 625, 629], "ζ = 1/2*": [74, 97, 103, 114, 125, 160, 168, 176, 182, 211, 223, 253, 256, 270, 293, 293, 305, 310, 315, 328, 332, 343, 366, 375, 386, 406, 436, 436, 449, 462, 478, 478, 480, 483, 509, 531, 555, 571, 600, 606, 625, 627], "ζ = 1": [82, 105, 113, 145, 145, 163, 174, 174, 179, 212, 241, 250, 254, 260, 274, 283, 288, 302, 312, 315, 354, 363, 374, 375, 388, 397, 424, 442, 467, 473, 474, 474, 491, 494, 511, 529, 573, 582, 582, 585, 601, 653]}, "(0, 0, ζ)": {"ζ = 0": [0, 0, 0, 94, 108, 110, 175, 185, 195, 195, 207, 252, 254, 260, 269, 307, 315, 330, 334, 341, 355, 361, 364, 367, 370, 373, 406, 443, 445, 448, 473, 480, 488, 492, 495, 495, 532, 572, 576, 598, 625, 673], "ζ = 1/2*": [63, 74, 96, 113, 124, 128, 164, 184, 188, 213, 219, 245, 255, 263, 274, 289, 317, 318, 319, 331, 351, 364, 365, 374, 381, 384, 410, 444, 451, 468, 478, 481, 485, 488, 498, 518, 542, 569, 579, 597, 624, 664], "ζ = 1": [82, 105, 113, 145, 145, 163, 174, 174, 179, 212, 241, 250, 254, 260, 274, 283, 288, 302, 312, 315, 354, 363, 374, 375, 388, 397, 424, 442, 467, 473, 474, 474, 491, 494, 511, 529, 573, 582, 582, 585, 601, 653]}}, "density_of_states": {"bin_width_cm-1": 40, "percent_of_modes": [0, 1, 7, 7, 6, 5, 7, 11, 9, 8, 4, 10, 9, 5, 5, 5, 1]}, "mean_frequency_cm-1": 352, "mean_frequency_by_element_cm-1": {"Mg": 319, "Mn": 202, "Sn": 208, "O": 434}, "debye_temperature_of_the_mean_frequency_K": 676, "widest_gap_cm-1": 0, "zero_point_energy_meV_per_atom": 65.5, "vibrational_free_energy_meV_per_atom": {"50 K": 65, "100 K": 64, "200 K": 57, "298 K": 41, "600 K": -41, "1000 K": -206}, "vibrational_entropy_J_per_K_mol_atoms": {"50 K": 0.9, "100 K": 3.8, "200 K": 11.3, "298 K": 18.2, "600 K": 33.3, "1000 K": 45.5}, "isochoric_heat_capacity_J_per_K_mol_atoms": {"50 K": 2.1, "100 K": 6.9, "200 K": 15.1, "298 K": 19.3, "600 K": 23.3, "1000 K": 24.3}, "isochoric_specific_heat_at_298_K_J_per_g_K": 0.516, "mean_on_site_force_constant_N_per_m": {"Mg": 162, "Mn": 160, "Sn": 424, "O": 193}, "rms_displacement_along_one_axis_at_298_K_Å": {"Mg": 0.075, "Mn": 0.08, "Sn": 0.061, "O": 0.075}, "rms_displacement_along_one_axis_at_0_K_Å": {"Mg": 0.05, "Mn": 0.043, "Sn": 0.031, "O": 0.053}, "rms_displacement_by_axis_at_298_K_Å": {"Mg": {"a": 0.077, "b": 0.074, "c": 0.073}, "Mn": {"a": 0.082, "b": 0.077, "c": 0.081}, "Sn": {"a": 0.067, "b": 0.054, "c": 0.061}, "O": {"a": 0.078, "b": 0.073, "c": 0.074}}}, "structure": {"cell": {"a": 6.102, "b": 6.289, "c": 8.867}, "sites": [["Mg", "4e", 0, 0.25, 0.6399], ["Mn", "4c", 0.25, 0.25, 0.25], ["Sn", "4a", 0, 0, 0], ["O", "8h", 0, 0.0076, 0.2293], ["O", "8i", 0.2318, 0.25, 0.9987]], "relaxed_in": "r²SCAN+U (U = 1.7 eV on Mn)", "starting_structure": "a calculated one from the Alexandria database"}, "ground_state": {"method": "r²SCAN+U", "program": "dft", "energy_above_hull_meV_per_atom": 56, "magnetic_order": "antiferromagnetic"}, "notes_on_the_results": {"notes": ["The zone's boundary is listed only where a wave doubles the cell. The softest mode there has 59% of its kinetic energy on Sn, 21% on O and 16% on Mn.", "The spectrum has no gap wider than 6 cm⁻¹.", "The forces are those of its calculated antiferromagnetic order at 0 K.", "The remaining notes are on the crystal's structure and ground state.", "The crystal lies 56 meV per atom above another structure of this formula, one built by analogy with a form of MgZnSnO₄, in space group Imma too but with its atoms arranged differently."]}, "run_times": {"this_property": ["r²SCAN+U single point, 65 runs (spin-polarised): from 28 s (28 atoms, 192 k-points) to 1.9 min (56 atoms, 96 k-points) on 16 vCPUs, summing to 83 min.", "PBEsol+U single point (28 atoms, 36 k-points, spin-polarised): 15 s on 4 vCPUs (AMD EPYC).", "PBEsol+U single point, 2 runs (28 atoms, spin-polarised): 21 s (120 k-points) and 27 s (192 k-points) on 16 vCPUs (AMD EPYC).", "PBEsol+U relaxation (28 atoms, 72 k-points, spin-polarised, 5 steps): 17 s on 16 vCPUs (AMD EPYC).", "PBEsol+U single point with band energies, 2 runs (28 atoms, 120 k-points, spin-polarised): 16 s (bands at 4 k-points) and 38 s (bands at 102 k-points) on 16 vCPUs (AMD EPYC).", "PBEsol+U DFPT permittivity and Born charges with their ground state (28 atoms, 120 k-points, further k-points of its own for the field's response, spin-polarised): 6.0 min on 16 vCPUs (AMD EPYC).", "phonopy, phonon spectrum and thermal properties from given force constants (14 atoms): 5 s on 4 vCPUs (AMD EPYC).", "phonopy, phonon density of states from given force constants (14 atoms): 3 s on 4 vCPUs (AMD EPYC).", "phonopy, phonon dispersion from given force constants (14 atoms): 2 s on 4 vCPUs (AMD EPYC).", "Together these used 24 vCPU-hours."]}}